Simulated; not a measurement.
{"formula": "Cr2GeVS6", "space_group": "R3", "property": "a calculation that gave no result", "of": {"calculation": "magnetocrystalline anisotropy", "settings": {"functional": "r2SCAN", "self-consistent": false}}, "method": {"name": "magnetocrystalline anisotropy, for the crystal as relaxed in r²SCAN", "program": "dft"}, "notes": ["The remaining notes are on the crystal's structure and ground state.", "r²SCAN can choose the wrong magnetic order, or give one to a crystal that really has none."], "caution": "The crystal's structure or ground state is in some doubt; see the notes after the results.", "structure": {"cell": {"a": 6.077, "c": 16.396}, "sites": [["Cr", "3a", 0, 0, 0], ["Cr", "3a", 0, 0, 0.5012], ["Ge", "3a", 0, 0, 0.1926], ["V", "3a", 0, 0, 0.6907], ["S", "9b", 0.0086, 0.6967, 0.0944], ["S", "9b", 0.0071, 0.3134, 0.5933]], "relaxed_in": "r²SCAN", "starting_structure": "a calculated one from the Alexandria database"}, "ground_state": {"method": "r²SCAN", "program": "dft", "energy_above_hull_meV_per_atom": 83, "magnetic_order": "antiferromagnetic"}, "notes_on_the_results": {"notes": ["The anisotropy is not settled, since the spins' response to spin–orbit coupling comes out unstable. An unstable response may be the method's fault, or the calculated collinear order may be no minimum.", "The remaining notes are on the crystal's structure and ground state.", "In its magnetic order, a distortion strains the crystal by up to 0.5% and shifts atoms by up to 0.02 Å, which is averaged out in the structure that is given.", "Without a U, the gap in r²SCAN of a compound with moments on an open d shell can be several times too narrow."]}, "run_times": {"this_calculation": ["r²SCAN single point with force-theorem magnetic anisotropy, stopped by an error, 3 runs (20 atoms, 48 k-points, spin-polarised): 1.9 to 3.4 min each on 16 vCPUs, summing to 7.6 min."]}}